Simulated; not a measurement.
{"formula": "Ni4B2S6O25", "space_group": "P-3", "property": "magnetic ground state among collinear orders", "method": {"name": "r²SCAN+U (U = 2.4 eV on Ni)", "program": "dft", "known_error": "On oxides and halides with a U in our tests, it told rightly whether a magnet has a net moment or is an antiferromagnet in 158 of 184, missed measured ordered moments by 0.3 μB on average, and gave an order to 10 of 11 that really have none. Its competing phases and elements may have used one too. Put on one zero, their energies agreed within 0.13 meV per atom in nine of ten, but about one magnetic run in fifty ended in another state."}, "notes": ["The moments are spins alone, and a site's is that within a sphere whose radius is about 0.4 of its atom's shortest bond.", "A label such as Ni1 counts that element's sites, in the structure's order.", "In our tests on oxides of divalent Mn or Ni, the gap in r²SCAN with a U was mostly too narrow, by up to 1.8 eV."], "caution": "Some of these results are doubtful; see the notes after them.", "values": {"magnetic_order": "ferromagnetic", "kind_of_order_is_decided_in_this_method": false, "net_moment_μB_per_formula_unit": 8.0, "magnetisation_T": 0.23, "site_moments_μB": {"Ni1": 1.74, "Ni2": 1.74, "O3": 0.05}, "list_of_orders": [{"order": "spins opposed in none of the Ni1–Ni2 pairs at 2.93 Å, all at 4.54 Å and none of the Ni1–Ni1 pairs at 4.65 Å", "energy_meV_per_magnetic_atom": 0.0}, {"order": "spins opposed in none of the Ni1–Ni2 pairs at 2.93 Å, all at 4.54 Å and 1/3 of the Ni1–Ni1 pairs at 4.65 Å", "energy_meV_per_magnetic_atom": 0.0}, {"order": "parallel spins", "energy_meV_per_magnetic_atom": 0}, {"order": "spins opposed in all of the Ni1–Ni2 pairs at 2.93 Å, all at 4.54 Å and all of the Ni1–Ni1 pairs at 4.65 Å", "energy_meV_per_magnetic_atom": 1.3}]}, "structure": {"cell": {"a": 7.945, "c": 7.464}, "sites": [["Ni", "2d", "1/3", "2/3", 0.0503], ["Ni", "2d", "1/3", "2/3", 0.4425], ["B", "2c", 0, 0, 0.1803], ["S", "6g", 0.0432, 0.3545, 0.7477], ["O", "1a", 0, 0, 0], ["O", "6g", 0.0593, 0.8648, 0.262], ["O", "6g", 0.117, 0.599, 0.2471], ["O", "6g", 0.1555, 0.429, 0.5844], ["O", "6g", 0.1593, 0.421, 0.9107]], "relaxed_in": "r²SCAN+U (U = 2.4 eV on Ni)", "starting_structure": "a calculated one from the Open Quantum Materials Database"}, "ground_state": {"method": "r²SCAN+U", "program": "dft", "energy_above_hull_meV_per_atom": 0}, "notes_on_the_results": {"notes": ["By their coarse meshes of k-points, the list's energies can be several meV off.", "The magnetic order is undecided, since the lowest states are too close to rank with confidence. One of them has opposed spins and no net moment, and the values are for another.", "This is the lowest state found from 19 collinear starts. The list's distances and energies, per Ni, are from rougher runs with fewer k-points, on the structure relaxed from parallel spins. With the full k-points, and relaxed only where that promised a gain, the best other state lies within 0.1 meV per Ni of it. In the rougher runs, an opposed order at 0.0 meV per Ni has a gap in r²SCAN+U that is 0.09 eV wider than parallel spins'. The list leaves out further states, from 0.0 up."]}}